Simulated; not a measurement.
{"formula": "Sr6PdPt", "space_group": "Amm2", "property": "orbital make-up of the electronic states", "method": {"name": "r²SCAN+rVV10, with Löwdin's projections of the states", "program": "our DFT code", "known_error": "In our tests on 61 crystals, our DFT code and VASP agreed within 0.05 eV on a centre and 1 point on a share nine times in ten, but another choice of orbitals often changes a share by 10 to 60% of itself, and typically moves a centre by 0.1 eV, or by 0.3 for an early metal's d and 0.7 for a metal's p."}, "notes": ["Our DFT code projects the states on free atoms' orbitals, made orthogonal by Löwdin's method, and our own script averages over energy, so counts and shares are approximate.", "A shell's centre is the mean energy of the middle 80% of its filled states, over all its element's atoms, and its marks are the means around their 10% and 90% points. Its count includes its share of the bonds, so a formally empty shell has one too.", "Energies are from the Fermi level, and states are counted down to −12 eV. A shell may have gaps between its marks, so its centre is a mean and needn't be a level. Weight in a distant band can pull a mark far out, and the centre too.", "Densities of states are of both spins, and are converged to about 5%, except beside narrow peaks and in dips. Those at the Fermi level are averaged over about 0.1 eV, so beside a steep edge they take in its tail.", "The rest of the states lies in shells that aren't named, such as most elements' outer s, or in no orbital, as between the atoms. Most metals' empty p shells aren't projected on, so their neighbours' counts and shares take in part of that weight.", "The empty d shell of Sr is projected on for the shares, and not for the counts.", "The d shell of Sr is wide enough to take in part of the neighbours' states, so its weight at the Fermi level can be too high.", "These states are calculated without spin–orbit coupling, which would split Pt 5d."], "structure": {"cell": {"a": 10.134, "b": 4.281, "c": 14.021}, "sites": [["Sr", "2a", 0, 0, 0], ["Sr", "2b", 0.5, 0, 0.1706], ["Sr", "4c", 0.1827, 0, 0.7332], ["Sr", "4c", 0.3232, 0, 0.4334], ["Pd", "2a", 0, 0, 0.3416], ["Pt", "2b", 0.5, 0, 0.8247]], "relaxed_in": "r²SCAN+rVV10", "starting_structure": "a calculated one from the Open Quantum Materials Database"}, "values": {"filled_shells": {"Pd 4d": {"electrons_per_atom": 9.7, "centre_eV": -2.83, "lower_mark_eV": -3.0, "upper_mark_eV": -2.7}, "Pt 5d": {"electrons_per_atom": 9.6, "centre_eV": -2.92, "lower_mark_eV": -3.1, "upper_mark_eV": -2.7}}, "states_at_the_fermi_level_per_eV_per_atom": 0.44, "mean_states_per_eV_per_atom_in_ranges_from_the_fermi_level": {"−1.5 to 0 eV": 0.53, "−0.3 to 0 eV": 0.47, "0 to 0.3 eV": 0.66, "0 to 1.5 eV": 1.11}, "shares_at_the_fermi_level_percent": {"Sr 4d": 71, "Pt 5d": 2, "Pd 4d": 1, "the rest": 25}, "states_at_the_fermi_level_per_eV_per_atom_of_its_element": {"Sr 4d": 0.42, "Pd 4d": 0.051, "Pt 5d": 0.066}}, "ground_state": {"method": "r²SCAN+rVV10", "program": "our DFT code", "energy_above_hull_meV_per_atom": 19, "magnetic_order": "none"}, "notes_on_the_results": {"notes": ["Within 1.5 eV of the Fermi level the density of states, per eV and atom and averaged over about 0.1 eV, is highest (1.59) at +0.75 eV. Within 1.5 eV of the Fermi level it is lowest (0.39) at −0.05 eV."]}, "run_times": {"this_property": ["Our DFT code, r²SCAN+rVV10 single point with density of states, 2 runs (8 atoms, 324 k-points, 1,792-point k-mesh for the density of states): 73 to 98 s each on 16 vCPUs.", "Of these, the runs added for the analysis of the shells (methods run: r²SCAN+rVV10) used 26 vCPU-minutes.", "Of these, the runs added for the analysis of the Fermi level (methods run: r²SCAN+rVV10) used 19 vCPU-minutes.", "A calculation may also rest on runs that weren't added for it."]}}